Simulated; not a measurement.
{"formula": "K2SO4", "space_group": "Pnma", "property": "the optical frequencies, with the atoms that move in each", "method": {"name": "lattice dynamics at Γ, starting from the crystal as relaxed in B3LYP", "program": "our DFT code", "run_in": "B3LYP", "as_run": ["Our DFT code calculated the vibrations at Γ by perturbation theory in B3LYP, for the relaxed crystal. The force constants come from a coarser k-mesh than usual, and are corrected by the change that r²SCAN shows between the two."], "in_general": "The harmonic frequencies at the zone centre of the primitive cell are calculated in the ground state's own method and magnetic order, for a metal or an insulator. They leave out the longitudinal shift, anharmonicity and the rest of the zone, so they can't show that a crystal is stable. Against 15 or more crystals' measurements, r²SCAN's and HSE06's highest frequency was typically 2 or 3% off, more if soft. Our DFT code gives the force constants, or VASP the forces on displaced atoms, from which our own scripts take them. The scripts impose the crystal's symmetry and the acoustic sum rule, and find the modes."}, "notes": ["Our DFT code calculated the vibrations at Γ by perturbation theory in B3LYP, for the relaxed crystal. The force constants come from a coarser k-mesh than usual, and are corrected by the change that r²SCAN shows between the two."], "caution": "Some of these results are doubtful; see the notes after them.", "structure": {"cell": {"a": 7.567, "b": 5.895, "c": 10.24}, "sites": [["K", "4c", 0.0008, 0.25, 0.2056], ["K", "4c", 0.3233, 0.25, 0.9184], ["S", "4c", 0.2723, 0.25, 0.5829], ["O", "4c", 0.1928, 0.25, 0.4497], ["O", "4c", 0.4668, 0.25, 0.5739], ["O", "8d", 0.2116, 0.0441, 0.6538]], "relaxed_in": "B3LYP", "starting_structure": "a measured one from the Crystallography Open Database"}, "values": {"lowest_optical_vibration_at_Γ_in_cm⁻¹": -19, "highest_vibration_at_Γ_without_the_longitudinal_shift_in_cm⁻¹": 1160}, "notes_on_the_results": {"notes": ["Optical vibrations at Γ in cm⁻¹, each with the element that has the largest share of its kinetic energy: 19i (69% O), 36 (63% O), 48 (73% O), 54 (89% O), 62 (56% O), 65 (41% O), 68 (78% O), 75 (61% O), 78 (61% K), 80 (82% O), 82 (91% O), 89 (72% K), 91 (51% K), 93 (87% O), 94 (52% K), 94 (50% K), 94 (63% K), 101 (91% K), 101 (70% K), 103 (77% O), 104 (70% K), 105 (59% O), 109 (51% K), 110 (55% K), 110 (73% K), 112 (50% K), 113 (67% K), 119 (53% K), 120 (57% O), 120 (63% K), 124 (78% K), 126 (64% K), 127 (76% O), 130 (76% K), 132 (49% K), 132 (55% O), 134 (69% K), 140 (57% K), 144 (69% K), 146 (70% K), 149 (68% K), 149 (66% K), 154 (42% K), 165 (99% K), 172 (91% K), 438 (100% O), 439 (100% O), 439 (100% O), 440 (100% O), 445 (100% O), 445 (100% O), 447 (100% O), 447 (100% O), 606 (77% O), 608 (77% O), 608 (77% O), 609 (78% O), 610 (77% O), 611 (79% O), 612 (78% O), 613 (78% O), 615 (78% O), 616 (81% O), 618 (79% O), 624 (81% O), 973 (99% O), 973 (99% O), 974 (99% O), 975 (99% O), 1073 (54% O), 1081 (55% O), 1086 (55% O), 1087 (55% O), 1090 (54% O), 1092 (54% O), 1092 (54% O), 1118 (56% O), 1139 (56% O), 1141 (55% O), 1144 (54% O), 1160 (54% O). In a polar crystal these are the transverse frequencies.", "The lowest frequency is too near zero to tell whether the crystal would distort, since for such a vibration a real one under 29 cm⁻¹ can't be told from an imaginary one.", "By site, the lowest vibration's kinetic energy is 44% O2, 24% O3, 12% K1 and 11% K2.", "With an imaginary vibration, no element's frequency in step with its copies is given, nor the root mean square of all."], "on_the_method": {"caveats": ["The lowest frequency is too near zero to tell whether the crystal would distort, since for such a vibration a real one under 29 cm⁻¹ can't be told from an imaginary one."]}}, "run_times": {"this_calculation": ["Our DFT code, B3LYP DFPT Γ-point phonons with their ground state (28 atoms, 12 k-points): 18 min on 32 vCPUs (AMD EPYC).", "Our DFT code, r²SCAN DFPT Γ-point phonons with their ground state, 2 runs (28 atoms): 4.6 min (12 k-points) and 6.4 min (24 k-points) on 16 vCPUs.", "Together these used 12 vCPU-hours."]}}